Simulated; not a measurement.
{"formula": "LaTcRhSi2", "space_group": "I-4m2", "property": "optical response and colour of a metal", "method": {"name": "r²SCAN", "program": "dft", "known_error": "In our tests on 21 metals, its reflectance near 633 nm missed the measured one by 4 percentage points in the median, but by 19 to 28 in copper, TiN and AuAl₂, and in an earlier test by 38 in VN."}, "notes": ["The spectrum is that of independent particles, without local fields or spin–orbit coupling. The free electrons' damping isn't calculated, but taken as 0.1 eV. The transitions between bands are smeared by 0.1 eV, and their lifetimes, which would smooth peaks and dips, are left out.", "A reflectance is a flat surface's at normal incidence, and the colour is that of its mirror reflection in daylight. They and ε are means over polarisations. The film is free-standing and has that mean ε, and the sunlight is AM1.5G. The sphere is far smaller than the wavelength, and a value for a range is a mean over photon energy.", "r²SCAN misplaces the f levels of La, so the transitions from or to them are unreliable.", "The lowest plasmon is taken as the first energy at which ε₁ rises through zero with an ε₂ under 2, or under 5 if that zero is sharp. The strongest peak of energy loss can lie far higher. Over 8 eV ε₁ often grazes zero, so the plasmon can be many eV wide, and another zero could have counted. Its energy hasn't been tested against measurement."], "values": {"unscreened_plasma_energy_of_free_electrons_eV": 3.58, "least_unscreened_plasma_energy_over_polarisations_eV": 2.84, "polarisation_of_plasmon_and_onset": "along c", "lowest_plasmon_eV": 15.5, "interband_onset_eV": null, "reflectance_percent": {"450 nm": 44, "550 nm": 51, "633 nm": 51, "650 nm": 50}, "permittivity_at_633_nm": {"ε1": 8.0, "ε2": 22}, "interband_ε2": {"0.5 eV": 45, "0.75 eV": 28, "1 eV": 17, "1.25 eV": 13, "1.5 eV": 14, "2 eV": 22, "3 eV": 9.7, "5 eV": 10}, "colour_CIELAB": {"L*": 76, "a*": -1, "b*": 7, "C*": 7}, "sunlight_absorbed_by_an_opaque_piece_percent": 50, "daylight_through_a_10_nm_film_percent": 24, "width_of_hyperbolic_range_eV": 0.0, "absorption_of_a_small_sphere_in_water_um2_per_um3": {"400 to 700 nm": 16, "700 to 1350 nm": 6.5}, "mean_interband_ε2_from_800_to_2500_nm": 22}, "structure": {"cell": {"a": 4.249, "c": 10.003}, "sites": [["La", "2a", 0, 0, 0], ["Tc", "2c", 0, 0.5, 0.25], ["Rh", "2d", 0, 0.5, 0.75], ["Si", "4e", 0, 0, 0.3612]], "relaxed_in": "r²SCAN", "starting_structure": "a calculated one from the Open Quantum Materials Database"}, "ground_state": {"method": "r²SCAN", "program": "dft", "energy_above_hull_meV_per_atom": 0, "magnetic_order": "none"}, "notes_on_the_results": {"notes": ["The free electrons' plasma energy is 3.58 eV (2.8 across c and 4.7 along c). The plasmon is given for light polarised along c, where the crystal conducts best. That polarisation's ε₁ first rises through zero at 1.31 eV, but with an ε₂ of 11 that is too damped to count as a plasmon. The lowest zero that is sharp, or has little loss, is the plasmon at 15.50 eV.", "Up to 8 eV, the mean ε₂ of the transitions between bands has local peaks of 49 at 0.4 eV, 22 at 2.0 eV and 9.2 at 6.9 eV. For light polarised along c, the ε₂ of the transitions between bands is already over 1 at 0.3 eV, the lowest energy that is looked at, so no onset is given. A clear window, in which it stays under 1 just above the plasmon, is looked for only where the plasmon lies under 5 eV.", "The absorption of a small sphere of it in water has no strong, clear peak between 0.5 and 5 eV, but rises to 41 μm² per μm³ by 5 eV. The sphere's plasmon needs ε₁ near −3.5 and a small ε₂.", "From 5.31 eV to 6.25 eV, ε₁ is negative for one polarisation and positive for another, and that is the widest of several such stretches. But to count as hyperbolic it has to be larger in size than ε₂ in both, and no such range is 0.05 eV wide. Within that stretch it comes nearest at 6.14 eV, where ε is 1.3 + 6.3i across c and −1.1 + 5.7i along c."]}, "run_times": {"this_property": ["r²SCAN single point with independent-particle optics (5 atoms, 600 k-points, 77 bands, k·p interpolation between the k-points): 54 s on 4 vCPUs (Intel Xeon)."]}}